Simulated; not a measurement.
{"film": "amorphous In–Ga oxide (In:Ga = 3:1)", "defect": "one H in an oxygen vacancy", "method": "Plane-wave PAW DFT in VASP 6.6.1, with the potentials In_d, Ga_d_GW, Zn, O and H, at 450 eV, in a periodic amorphous cell of about 72 metal atoms, made self-consistent at the one k-point (¼, ¼, ¼). Each run begins with a rough one in PBEsol, which in a charged cell gives a BRMIX warning, as it starts from neutral atoms. Every run is a single point at a structure that r²SCAN relaxed in our DFT code, in a cell that a learned potential had quenched. A defect's structure is a minimum from a search about one site. It needn't be the lowest there, nor its charge the stable one. The cell has one defect for about 100 O, and a uniform background cancels any charge. Its O are matched to the perfect film's by the least movement, which also names any vacant site, and a distance from the defect is from the nearest of that site and its H. r²SCAN and LAK are meta-GGAs, and HSE06 is a screened hybrid. A shift is a core electron's binding energy, as XPS sees it, less its element's mean in the perfect cell. An initial-state shift has no hole, and is that of the depth of r²SCAN's 1s level, for the metals too. A shift with the hole comes from the cost in total energy of taking an electron from one atom's O 1s, In 3d, Ga 2p or Zn 2p shell and out of the cell, while the valence electrons relax, without spin, and the atoms and the other core electrons are held. That cost less the 1s level's depth is set against its mean over eight O, or two atoms of that metal, drawn at random from the perfect cell, and the difference is added to the initial-state shift. A defect's cell is aligned with the perfect one on the levels of the half of the atoms that lie furthest from the defect. The atoms described are any hydroxyl's O, the nearest metal to any H on metal and, where electrons are trapped, the nearby metal or pair of metals whose spheres gain most s electrons in r²SCAN. Beside an H, those must also match the metals that hold the electrons in our DFT code. If that leaves no O or no metal, the most changed one is added, which is that within 4 Å whose 1s level the defect moves most, up or down. In, Ga and Zn count as bonded to O within 2.65, 2.35 and 2.5 Å, and to H within 2.45, 2.2 and 2.25, and H to O within 1.3.", "film's_making": "The film is modelled by 8 cubic, periodic and stoichiometric cells of 180 atoms, with no surface and no hydrogen of their own. A learned potential cooled each from a melt, at 10 K/ps from 1,900 to 700 K, at no pressure. r²SCAN relaxed the cells to zero pressure, though a cube keeps a shear stress of about 1 GPa, and aged them: it put a vacancy (neutral, and +2) or a proton at each O, or a hydride beside each metal atom, relaxed, undid that and relaxed again, and kept any form that was over 0.04 eV lower with no O–O or metal–metal bond. A wider search can still find lower ones. A sputtered or ALD film isn't made so, and its structure may differ.", "known_errors": "An initial-state shift can have the wrong sign beside a defect: in our first 450 or so defects, r²SCAN's hole added 0.4 to 1.0 eV at a hydroxyl, and took 0.3 to 1.0 eV from a metal with trapped electrons, 0.2 ± 0.1 from a hydride's metal and 0.1 ± 0.2 from an O beside a vacancy. Beside a charged defect that was alone, with no free carriers, the shifts would be roughly 0.2 eV higher for each positive charge and lower for each negative one, which can be 100% of them, and that isn't added. The few drawn atoms leave the zero of the shifts with a hole unsure by about 0.04 eV, or 8% of a shift of 0.5 eV. In five defects' cells, a cutoff of 600 eV or four k-points moved r²SCAN's shifts by at most 0.01 eV, or 2% of their mean size. Between gases, such shifts were within about 5% of those of PySCF with all electrons, though each metal had only two or three gases. No larger cell was tried, and no second code has repeated a film.", "lab_check": "Against hydroxyls' measured O 1s shifts in eight crystalline hydroxides and oxyhydroxides, r²SCAN's were 14% (0.16 eV) off on average, mostly too small, which passes our bar of 25%. LAK's and HSE06's were 12% off. In amorphous InGaZnO₄, ZnGa₂O₄ and ZnAl₂O₄, seven separations of O 1s from a metal's line, less the same in that metal's own oxide, were 92% (0.23 eV) off in r²SCAN, which misses that bar, though the sources themselves scatter by 0.1 to 0.3 eV. The shifts of metal–metal bonds in GaSe and InSe had the right sign and were 33% too small, but are too few for a test. No shift at a vacancy or a hydride was checked.", "series": "XPS shifts: single H atoms in oxygen vacancies in amorphous In–Ga oxide (In:Ga = 3:1)", "cell": {"name": "cell 4, site 122", "atoms_with_no_defect": "In54 Ga18 O108", "side_Å": 13.26, "film's_density_g/cm³": 6.51}, "charge": "−1", "hydrogen_is": "H on metal", "metals_about_the_vacant_site_in_the_perfect_film": "In3Ga", "atoms_within_4_Å_of_the_defect_or_described_below,_by_their_numbers_in_this_cell,_xyz_in_Å": "the vacant site: 0.09 0.68 -3.49; H 179: 0.00 0.00 0.00; Ga 65: 0.62 1.13 -2.37; In 49: -1.48 0.51 -4.03; In 37: 1.19 -0.15 1.31; O 146: 0.62 -0.73 -2.36; In 11: -1.89 -1.07 -0.91; O 136: 2.12 0.53 -5.01; In 9: 0.71 1.93 -5.67; O 100: -0.29 -1.25 -5.19; In 30: 1.56 -1.36 -4.25; O 157: -2.42 1.01 -0.50; O 109: -0.45 -2.56 -0.62; Ga 69: -2.06 0.86 1.50; O 119: -2.12 -1.12 1.35; O 72: -0.44 0.41 2.73; O 143: 2.47 1.31 -2.07; O 152: 0.19 2.62 -1.30; O 126: 2.09 1.83 1.03; In 45: 1.56 -2.24 -1.19; O 153: 2.86 -0.91 0.08; O 178: -2.32 -1.11 -2.97; O 131: 1.37 3.44 -4.00; O 81: -1.17 2.86 -5.53; O 162: 0.90 -2.12 2.30; O 147: -1.38 2.66 1.44; O 150: -2.40 0.13 -5.88; O 98: -3.26 1.83 -3.62; In 22: -1.74 3.13 -0.58; In 15: -0.97 -1.63 3.15; Ga 59: 3.60 0.50 -0.88; O 163: -0.03 0.76 5.91; Ga 60: 0.25 4.55 -3.00; In 36: 1.77 3.50 -0.11; Ga 70: -1.09 -0.83 6.32; O 75: 2.74 -0.15 2.89", "about_this_form": ["Its H is bonded as at charge +1, and metals nearby trap the two further electrons. Except in Ga-rich films with no In, such forms nearly always lie over their site's form at +1 in HSE06, even with the Fermi level at the conduction edge."], "atoms": [{"line": "O 1s of atom 146", "is": "the most changed O within 4 Å", "neighbours_(and_how_many_O_each_metal_has)": "Ga at 1.86 Å (3 O), In at 2.13 Å (5 O), In at 2.21 Å (5 O)", "from_the_defect_Å": 1.88, "in_the_perfect_film": "Ga at 1.85 Å (4 O), In at 2.17 Å (6 O), In at 2.31 Å (5 O), In at 2.32 Å (6 O)", "moved_from_there_Å": 1.85, "initial-state_shift_in_r²SCAN_eV": -0.27, "of_which_the_change_from_the_perfect_film_eV": -0.78, "shift_with_the_hole_eV": {"r²SCAN": -0.59, "LAK": -0.66, "HSE06": -0.62}}, {"line": "In 3d of atom 37", "is": "the nearest metal to an H on metal", "neighbours": "O at 2.19, 2.21, 2.21, 2.22 and 2.23 Å; H at 1.78 Å; nearest metal In at 3.11 Å", "from_the_defect_Å": 1.78, "in_the_perfect_film": "O at 2.13, 2.15, 2.17, 2.17, 2.20 and 2.22 Å; nearest metal In at 3.06 Å", "moved_from_there_Å": 0.11, "initial-state_shift_in_r²SCAN_eV": 0.13, "of_which_the_change_from_the_perfect_film_eV": 0.05, "shift_with_the_hole_eV": {"r²SCAN": -0.03, "LAK": -0.04, "HSE06": -0.06}}, {"line": "In 3d of atom 49", "is": "a metal with a share of the trapped electrons", "neighbours": "O at 2.11, 2.11, 2.26 and 2.42 Å; nearest metal Ga at 2.74 Å", "from_the_defect_Å": 1.66, "in_the_perfect_film": "O at 2.08, 2.08, 2.11, 2.11, 2.45 and 2.51 Å; nearest metal Ga at 3.17 Å", "moved_from_there_Å": 0.45, "s_electrons_gained_in_r²SCAN": 0.12, "initial-state_shift_in_r²SCAN_eV": -0.03, "of_which_the_change_from_the_perfect_film_eV": 0.28, "shift_with_the_hole_eV": {"r²SCAN": -0.63, "LAK": -0.65, "HSE06": -0.7}}, {"line": "Ga 2p of atom 65", "is": "a metal with a share of the trapped electrons", "neighbours": "O at 1.86, 1.88 and 1.89 Å; nearest metal In at 2.74 Å", "from_the_defect_Å": 1.31, "in_the_perfect_film": "O at 1.82, 1.83, 1.85 and 1.85 Å; nearest metal Ga at 3.25 Å", "moved_from_there_Å": 0.55, "s_electrons_gained_in_r²SCAN": 0.06, "initial-state_shift_in_r²SCAN_eV": 0.51, "of_which_the_change_from_the_perfect_film_eV": 0.41, "shift_with_the_hole_eV": {"r²SCAN": -0.11, "LAK": -0.14, "HSE06": -0.12}}], "other_atoms_within_4_Å": {"columns": "the atom (and its neighbours), its distance from the defect in Å, its initial-state shift in r²SCAN, and the change in that from the perfect film, in eV", "rows": ["In 11 (5 O and 1 H, was 6 O) 2.36 -0.02 0.26", "O 136 (In3) 2.55 0.14 0.25", "In 9 (5 O, was 6 O) 2.59 0.15 0.07", "O 100 (In3Ga) 2.61 -0.11 -0.20", "In 30 (5 O) 2.63 -0.07 -0.54", "O 157 (In3Ga) 2.67 0.27 0.07", "O 109 (In2Ga) 2.67 0.10 0.11", "Ga 69 (5 O) 2.69 0.23 0.03", "O 119 (In3Ga) 2.75 0.00 -0.02", "O 72 (In2Ga2) 2.79 0.54 -0.19", "O 143 (InGa2) 2.84 0.28 -0.06", "O 152 (In2Ga) 2.92 0.28 -0.04", "O 126 (In3) 2.96 -0.01 -0.08", "In 45 (5 O) 2.98 -0.24 -0.21", "O 153 (In3Ga) 3.00 0.58 0.06", "O 178 (In4) 3.04 -0.32 -0.01", "O 131 (In3Ga) 3.09 0.60 0.06", "O 81 (In3, was In4) 3.24 -0.07 -0.19", "O 162 (In4, was In3) 3.26 -0.15 0.10", "O 147 (In2Ga) 3.32 -0.28 0.04", "O 150 (In2Ga) 3.50 -0.94 -0.26", "O 98 (In4, was In3) 3.54 0.15 0.18", "In 22 (6 O) 3.62 -0.17 0.01", "In 15 (6 O) 3.67 -0.26 0.07", "Ga 59 (4 O) 3.74 0.48 0.21", "O 163 (InGa2) 3.87 -0.18 0.02", "Ga 60 (4 O) 3.90 0.41 0.05", "In 36 (5 O) 3.93 0.18 0.01", "Ga 70 (6 O, was 5 O) 3.95 -0.23 -0.11", "O 75 (In4) 3.98 0.40 -0.12"]}, "initial-state_shifts_in_r²SCAN_of_the_cell's_107_O": {"mean_change_from_the_perfect_film_of_the_20_within_4_Å_eV": -0.05, "greatest_eV": {"here": 0.64, "at_the_same_sites_in_the_perfect_film": 0.73}, "number_over_+0.8_eV": {"here": 0, "at_the_same_sites_in_the_perfect_film": 0}}, "rough_addition_to_the_shifts_beside_the_defect_if_it_were_alone,_with_no_background_or_free_carriers,_as_a_point_charge_in_the_film's_calculated_static_permittivity_eV": -0.17, "mean_seconds_for_one_hole_on_16_vCPUs,_with_the_last_two_starting_from_r²SCAN's_orbitals": {"the start in PBEsol": 259, "r²SCAN": 423, "LAK": 668, "HSE06": 2795}, "run_times": ["r²SCAN ground state, with core levels and field gradients, in VASP, 2 runs (180 atoms): 552 to 809 s each on 16 vCPUs (AMD EPYC).", "single points with a core hole in r²SCAN, then LAK, then HSE06, in VASP, 4 runs (180 atoms): 3,573 to 4,896 s each on 16 vCPUs (AMD EPYC, Intel Xeon).", "LAK ground state, with core levels and field gradients, in VASP (180 atoms): 818 s on 16 vCPUs (Intel Xeon).", "HSE06 ground state, with core levels and field gradients, in VASP (180 atoms): 3,454 s on 16 vCPUs (AMD EPYC)."]}